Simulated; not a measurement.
{"formula": "As2TeSe6", "space_group": "C2/m", "property": "plasma frequency and Fermi velocity", "method": {"name": "r²SCAN+rVV10", "program": "The DFT code and BoltzTraP2 26.3.1", "known_error": "In our tests on 28 metals, its plasma frequencies missed the measured ones by 13% in the median and were mostly too high, most of all in the magnets Fe and FeSn, at 1.7 and 2.6 times the measured."}, "notes": ["BoltzTraP2 interpolated the bands from 791 irreducible k-points. The sums over the Fermi surface are at 300 K, without spin–orbit coupling. The plasma frequency is Drude's, unscreened. All electrons are taken to have one mean free path λ, which isn't calculated. Correlations that make electrons heavier are left out."], "values": {"plasma_frequency_eV": 3.71, "rms_fermi_velocity_1e5_m_per_s": 5.52, "resistivity_times_mean_free_path_1e-16_ohm_m2": 20.3, "lowest_plasma_frequency_eV": 3.13, "highest_plasma_frequency_eV": 3.99, "resistivity_times_mean_free_path_along_best_axis_1e-16_ohm_m2": 18.0, "resistivity_times_mean_free_path_along_worst_axis_1e-16_ohm_m2": 27.3}, "structure": {"cell": {"a": 16.197, "b": 3.712, "c": 7.489, "beta": 103.82}, "sites": [["As", "4i", 0.3286, 0, 0.6611], ["Te", "2a", 0, 0, 0], ["Se", "4i", 0.1662, 0, 0.5869], ["Se", "4i", 0.1763, 0, 0.0881], ["Se", "4i", 0.4977, 0, 0.2709]], "relaxed_in": "r²SCAN+rVV10", "starting_structure": "a calculated one from the Alexandria database"}, "ground_state": {"method": "r²SCAN+rVV10", "program": "dft", "energy_above_hull_meV_per_atom": 80, "magnetic_order": "none"}, "notes_on_the_results": {"notes": ["The plasma frequency is 3.99 eV at 18° from [101], 3.94 along b and 3.13 at 23° from [10−1], with a root mean square of 3.71. On their own k-mesh, these sums have 0.42 states per eV and atom at the Fermi level.", "The resistivity times λ is 27.3 × 10⁻¹⁶ Ω m² at 20° from [10−1] and 18.0 across that direction, with a harmonic mean of 20.3."]}, "run_times": {"this_property": ["r²SCAN+rVV10 single point with band energies, 5 runs (9 atoms, 240 k-points): from 10 s (bands at 112 k-points) to 24 s (bands at 791 k-points) on 16 vCPUs (AMD EPYC), summing to 81 s.", "BoltzTraP2, band interpolation and Boltzmann transport, 3 runs (9 atoms, 3 bands): from 4 s (112 irreducible k-points) to 5 s (791 irreducible k-points) on 4 vCPUs (AMD EPYC), summing to 13 s.", "Together these used 22 vCPU-minutes."]}}